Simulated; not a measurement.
{"formula": "CaSn(BO3)2", "space_group": "R-3", "property": "pair of antisites", "of": {"defect": "Ca and Sn on each other's sites", "charge": 0}, "method": {"name": "r²SCAN supercell, relaxed in a fixed cell", "program": "dft", "known_error": "It wasn't checked against measurement; in our tests larger cells changed it by up to 0.52 eV, and may change it by more where the two atoms aren't neighbours or leave their sites."}, "notes": ["Two nearby atoms of unlike elements, from among B, Ca and Sn, were exchanged in a supercell of 130 atoms that repeats every 11.5 Å, and all atoms were relaxed in the fixed cell.", "Only the neutral defect was calculated, though in a crystal with a gap a charged one may cost less.", "The values leave out spin–orbit coupling.", "The remaining notes are on the crystal's structure and ground state.", "The gap in r²SCAN is typically 20 to 30% too narrow, by our tests."], "structure": {"cell": {"a": 4.868, "c": 16.104}, "sites": [["Ca", "3a", 0, 0, 0], ["Sn", "3b", 0, 0, 0.5], ["B", "6c", 0, 0, 0.2396], ["O", "18f", 0.0292, 0.7331, 0.2419]], "relaxed_in": "r²SCAN", "starting_structure": "a measured one from the Crystallography Open Database"}, "values": {"energy_to_exchange_two_nearby_atoms_eV": 2.81}, "ground_state": {"method": "r²SCAN", "program": "dft", "energy_above_hull_meV_per_atom": 0, "magnetic_order": "none"}, "notes_on_the_results": {"notes": ["The cheapest pair is Ca–Sn (3.89 Å), whose exchange takes 2.81 eV.", "The mean distance to the atoms that were nearest to each site goes from 2.37 to 2.13 Å with Sn on Ca's site (6 O) and from 2.06 to 2.31 Å with Ca on Sn's site (6 O, which end at 2.27 to 2.44 Å). The distances that shorten by 0.4 Å or more, to under 3.6 Å, are 2 O–O from 3.48 to 2.95 Å and 3 O–O from 3.48 to 3.05 Å.", "The crystal's gap in r²SCAN is 4.73 eV, and the swap leaves 8.0 electrons in it, about 0.5 eV above the valence band, and 2.0 empty states in it, about 3.9 eV above the valence band. Further filled levels lie up to about 0.3 eV above the valence band.", "A learned potential (PET-OMat) gave DFT its first guesses, and found no other low minimum by pushing the atoms around this pair, leaving aside any in which it goes back. Also relaxed: B–Sn (3.05 Å), 1.06 eV higher. A further pair was relaxed only with that potential, which puts B–Ca (3.19 Å) higher, though it can misrank them."]}, "run_times": {"this_property": ["The learned potential PET-OMat, relaxations of a supercell with an antisite pair (130 atoms, 3 defect positions): 2.6 min on 16 vCPUs (AMD EPYC).", "r²SCAN relaxation in a fixed cell, 3 runs (130 atoms, 2×2×2 k-mesh): from 48 s (5 steps) to 76 s (6 steps) on 16 vCPUs (AMD EPYC), summing to 3.0 min.", "r²SCAN single point, 6 runs: from 11 s (10 atoms, 351 k-points) to 1.8 min (130 atoms, 3×3×3 k-mesh) on 16 vCPUs (AMD EPYC), summing to 6.7 min.", "r²SCAN single point (10 atoms, 104 k-points): 15 s on 4 vCPUs (AMD EPYC).", "Together these used 3.3 vCPU-hours.", "Its runs, timed or not, include those on the perfect crystal."]}}